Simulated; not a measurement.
{"formula": "YMg4Pt5", "space_group": "P4/mmm", "property": "optical response and colour of a metal", "method": {"name": "r²SCAN", "program": "dft", "known_error": "In our tests on 21 metals, its reflectance near 633 nm missed the measured one by 4 percentage points in the median, but by 19 to 28 in copper, TiN and AuAl₂, and in an earlier test by 38 in VN."}, "notes": ["The spectrum is that of independent particles, without local fields or spin–orbit coupling. The free electrons' damping isn't calculated, but taken as 0.1 eV. The transitions between bands are smeared by 0.1 eV, and their lifetimes, which would smooth peaks and dips, are left out.", "A reflectance is a flat surface's at normal incidence, and the colour is that of its mirror reflection in daylight. They and ε are means over polarisations. The film is free-standing and has that mean ε, and the sunlight is AM1.5G. The sphere is far smaller than the wavelength, and a value for a range is a mean over photon energy.", "The lowest plasmon is taken as the first energy at which ε₁ rises through zero with an ε₂ under 2, or under 5 if that zero is sharp. The strongest peak of energy loss can lie far higher. Over 8 eV ε₁ often grazes zero, so the plasmon can be many eV wide, and another zero could have counted. Its energy hasn't been tested against measurement."], "values": {"unscreened_plasma_energy_of_free_electrons_eV": 6.2, "least_unscreened_plasma_energy_over_polarisations_eV": 5.64, "polarisation_of_plasmon_and_onset": "across c", "lowest_plasmon_eV": 14.44, "interband_onset_eV": null, "reflectance_percent": {"450 nm": 57, "550 nm": 66, "633 nm": 71, "650 nm": 72}, "permittivity_at_633_nm": {"ε1": -13, "ε2": 14}, "interband_ε2": {"0.5 eV": 63, "0.75 eV": 42, "1 eV": 29, "1.25 eV": 25, "1.5 eV": 20, "2 eV": 13, "3 eV": 7.2, "5 eV": 5.9}, "plasmonic_quality_−ε1/ε2_at_633_nm": 0.99, "colour_CIELAB": {"L*": 85, "a*": 1, "b*": 8, "C*": 8}, "sunlight_absorbed_by_an_opaque_piece_percent": 28, "daylight_through_a_10_nm_film_percent": 33, "width_of_hyperbolic_range_eV": 0.0, "absorption_of_a_small_sphere_in_water_um2_per_um3": {"400 to 700 nm": 24, "700 to 1350 nm": 3.7}, "mean_interband_ε2_from_800_to_2500_nm": 33}, "structure": {"cell": {"a": 3.327, "c": 15.138}, "sites": [["Y", "1a", 0, 0, 0], ["Mg", "2g", 0, 0, 0.2134], ["Mg", "2g", 0, 0, 0.4044], ["Pt", "1d", 0.5, 0.5, 0.5], ["Pt", "2h", 0.5, 0.5, 0.115], ["Pt", "2h", 0.5, 0.5, 0.3071]], "relaxed_in": "r²SCAN", "starting_structure": "a calculated one from the Alexandria database"}, "ground_state": {"method": "r²SCAN", "program": "dft", "energy_above_hull_meV_per_atom": 62, "magnetic_order": "none"}, "notes_on_the_results": {"notes": ["The free electrons' plasma energy is 6.20 eV (6.5 across c and 5.6 along c). The plasmon is given for light polarised across c, where the crystal conducts best. That polarisation's ε₁ first rises through zero at 7.36 eV, but with an ε₂ of 3.2 that is too damped to count as a plasmon. With such a loss a zero counts only if its width is under a fifth of its energy, and this one's width is 4.01 eV. The lowest zero that is sharp, or has little loss, is the plasmon at 14.44 eV.", "For light polarised across c, the ε₂ of the transitions between bands is already over 1 at 0.3 eV, the lowest energy that is looked at, so no onset is given. A clear window, in which it stays under 1 just above the plasmon, is looked for only where the plasmon lies under 5 eV.", "At 633 nm, depending on the polarisation, it reflects 72% across c and 69% along c, a contrast of 3 points.", "The absorption of a small sphere of it in water has no strong, clear peak between 0.5 and 5 eV, but rises to 71 μm² per μm³ by 5 eV. The sphere's plasmon needs ε₁ near −3.5 and a small ε₂.", "From 7.36 eV to 8 eV, the highest that is looked at, ε₁ is negative for one polarisation and positive for another, and that is the widest of several such stretches. But to count as hyperbolic it has to be larger in size than ε₂ in both, and no such range is 0.05 eV wide. Within that stretch it comes nearest at 7.85 eV, where ε is 0.68 + 3.3i across c and −0.69 + 3.3i along c."]}, "run_times": {"this_property": ["r²SCAN single point with independent-particle optics (10 atoms, 324 k-points, 162-point k-mesh for the optics, 154 bands, k·p interpolation between the k-points): 86 s on 4 vCPUs (AMD EPYC)."]}}